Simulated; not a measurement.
{"formula": "Cs2ZnV3F12", "space_group": "R-3m", "property": "magnetic ground state among collinear orders", "method": {"name": "r²SCAN+U (U = 1 eV on V)", "program": "dft", "known_error": "On oxides and halides with a U in our tests, it told rightly whether a magnet has a net moment or is an antiferromagnet in 158 of 184, missed measured ordered moments by 0.3 μB on average, and gave an order to 10 of 11 that really have none. Its competing phases and elements may have used any of our builds. Put on one zero, their energies agreed within 0.13 meV per atom in nine of ten, but about one magnetic run in fifty ended in another state."}, "notes": ["The moments are spins alone, and a site's is that within a sphere whose radius is about 0.4 of its atom's shortest bond.", "The polarisation is averaged over about 0.1 eV."], "caution": "Some of these results are doubtful; see the notes after them.", "structure": {"cell": {"a": 7.417, "c": 18.008}, "sites": [["Cs", "6c", 0, 0, 0.3744], ["Zn", "3a", 0, 0, 0], ["V", "9d", 0.5, 0, 0.5], ["F", "18h", 0.1305, 0.8695, 0.1863], ["F", "18h", 0.1326, 0.8674, 0.9392]], "relaxed_in": "r²SCAN+U (U = 1 eV on V)", "starting_structure": "a calculated one from the Alexandria database"}, "values": {"magnetic_order": "ferromagnetic", "kind_of_order_is_decided_in_this_method": false, "net_moment_μB_per_formula_unit": 7.0, "magnetisation_T": 0.29, "site_moments_μB": {"V": 1.78}, "spin_polarisation_at_fermi_level_percent": 100, "whole_band_gap_of_the_insulating_spin_eV": 6.64, "list_of_orders": [{"order": "parallel spins", "energy_meV_per_magnetic_atom": 0}, {"order": "spins opposed in none of the V–V pairs at 3.71 Å, all at 6.37 Å and none at 6.42 Å", "energy_meV_per_magnetic_atom": 0.1}, {"order": "spins opposed in 1/3 of the V–V pairs at 3.71 Å, 1/3 at 6.37 Å and 2/3 at 6.42 Å", "energy_meV_per_magnetic_atom": 11.2}, {"order": "spins opposed in 2/3 of the V–V pairs at 3.71 Å, 1/3 at 6.37 Å and 2/3 at 6.42 Å", "energy_meV_per_magnetic_atom": 21}]}, "ground_state": {"method": "r²SCAN+U", "program": "dft", "energy_above_hull_meV_per_atom": 4}, "notes_on_the_results": {"notes": ["By their coarse meshes of k-points, the list's energies can be several meV off.", "The magnetic order is undecided, since the lowest states are too close to rank with confidence. One of them has a net moment of 3.0 μB per formula unit, and the values are for another.", "This is the lowest state found from eight collinear starts. The list's distances and energies, per V, are from rougher runs with fewer k-points, on the structure relaxed from parallel spins. The list leaves out further states, from +21 up.", "The electrons with a U may settle in several states, and this is the lowest that a search found in this cell.", "The ground state's Fermi level lies about 0.2 eV above a gap of about 0.5 eV, with 1 electron between them for every 18 atoms, and about 0.2 eV below a gap of about 2.2 eV, with 2 holes between them for every 18 atoms. It is a half-metal, with its gap in the minority spin.", "The crystal comes out as a metal with its U, which suits insulators: a U favours moments, and an order of charges or orbitals that would open a gap can be missed."]}}